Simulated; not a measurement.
{"formula": "SmNiB4", "space_group": "I4/mmm", "property": "Bader charges", "method": {"name": "r²SCAN, with Bader's analysis of the density", "program": "our DFT code", "known_error": "In our tests on ten compounds of lanthanides with 4f in the core, our DFT code's charge on the lanthanide was 0.03 to 0.08 e higher than VASP's, and no other element's differed by more."}, "notes": ["Sites are numbered by element in the order of the structure's list, and are given only where an element's atoms differ by 0.05 e or more.", "A Bader charge is not an oxidation state: in a salt it's usually smaller, and in an alloy it also counts how the atoms share the space.", "Our own script averages the atoms' charges, and gives any maximum of the density on a bond between two like atoms of a non-metal or metalloid to those atoms.", "Electrons between the atoms, as in an electride, count as an atom's unless the density has a maximum there.", "The remaining notes are on the crystal's structure and ground state.", "Sm is calculated as trivalent, with its 4f electrons held in the core, so their moment and levels are left out. Its PAW file is pslibrary's, regenerated with an added f projector that was set by agreement with VASP."], "structure": {"cell": {"a": 7.593, "c": 8.577}, "sites": [["Sm", "4d", 0, 0.5, 0.25], ["Sm", "4e", 0, 0, 0.295], ["Ni", "8i", 0.227, 0, 0], ["B", "16l", 0.2233, 0.3876, 0], ["B", "16m", 0.2338, 0.2338, 0.1518]], "relaxed_in": "r²SCAN", "starting_structure": "a calculated one from the Materials Project"}, "values": {"mean_charges_e": {"Sm": 1.73, "Ni": -0.09, "B": -0.41}, "charges_of_unlike_sites_e": {"B1": -0.34, "B2": -0.48}, "mean_basin_volumes_Å3": {"Sm": 15.6, "Ni": 11.4, "B": 8.7}}, "ground_state": {"method": "r²SCAN", "program": "our DFT code", "energy_above_hull_meV_per_atom": 0, "magnetic_order_without_4f_moments": "none"}, "run_times": {"this_property": ["Our DFT code, r²SCAN single point with Bader charges (24 atoms, 7×7×7 k-mesh): 29 s on 16 vCPUs (AMD EPYC)."]}}